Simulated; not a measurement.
{"formula": "MnCrSe4", "space_group": "P2/m", "property": "plasma frequency and Fermi velocity", "method": {"name": "r²SCAN+rVV10", "program": "The DFT code and BoltzTraP2 26.3.1", "known_error": "In our tests on 28 metals, its plasma frequencies missed the measured ones by 13% in the median and were mostly too high, most of all in the magnets Fe and FeSn, at 1.7 and 2.6 times the measured."}, "notes": ["BoltzTraP2 interpolated the bands from 462 irreducible k-points. The sums over the Fermi surface are at 300 K, without spin–orbit coupling. The plasma frequency is Drude's, unscreened. All electrons are taken to have one mean free path λ, which isn't calculated. Correlations that make electrons heavier are left out.", "These are the figures of the magnetic order that is given, and can change much with that order.", "The remaining notes are on the crystal's structure and ground state.", "Without a U, r²SCAN+rVV10 can turn an insulating sulfide or selenide with moments into a metal, as r²SCAN did GaV₄S₈ in our tests, though most such metals had no gap in HSE06 either.", "r²SCAN+rVV10 can give a metal moments that are too large, or that the real one lacks, and can choose the wrong order."], "structure": {"cell": {"a": 5.651, "b": 3.551, "c": 6.134, "beta": 90.24}, "sites": [["Mn", "1a", 0, 0, 0], ["Cr", "1f", 0, 0.5, 0.5], ["Se", "2m", 0.2512, 0, 0.3331], ["Se", "2n", 0.247, 0.5, 0.8366]], "relaxed_in": "r²SCAN+rVV10", "starting_structure": "a calculated one from the Alexandria database"}, "values": {"plasma_frequency_eV": 3.07, "rms_fermi_velocity_1e5_m_per_s": 4.77, "resistivity_times_mean_free_path_1e-16_ohm_m2": 26.2, "lowest_plasma_frequency_eV": 2.47, "highest_plasma_frequency_eV": 3.47, "resistivity_times_mean_free_path_along_best_axis_1e-16_ohm_m2": 20.1, "resistivity_times_mean_free_path_along_worst_axis_1e-16_ohm_m2": 41.9, "spin_polarisation_of_current_percent": 39}, "ground_state": {"method": "r²SCAN+rVV10", "program": "dft", "energy_above_hull_meV_per_atom": 1, "magnetic_order": "ferromagnetic"}, "notes_on_the_results": {"notes": ["The plasma frequency is 3.47 eV along b, 3.18 along c and 2.47 normal to the bc plane, with a root mean square of 3.07.", "The resistivity times λ is 20.1 × 10⁻¹⁶ Ω m² along b, 24.5 at 3° from c and 41.9 at 3° from the normal to the bc plane, with a harmonic mean of 26.2.", "The mean plasma frequency is 2.56 eV for the majority spin and 1.69 eV for the minority spin, which add in squares. In these sums the two spins have 0.24 and 0.09 states per eV and atom, with root-mean-square velocities of 4.65 and 5.06 × 10⁵ m/s. With one relaxation time, the current's spin polarisation is 39%, in favour of the majority spin."]}, "run_times": {"this_property": ["r²SCAN+rVV10 single point with band energies, 3 runs (6 atoms, 768 k-points, spin-polarised): from 18 s (bands at 168 k-points) to 25 s (bands at 320 k-points) on 16 vCPUs (AMD EPYC), summing to 64 s.", "BoltzTraP2, band interpolation and Boltzmann transport, 2 runs (6 atoms, 8 bands): 4 s (168 irreducible k-points) and 5 s (462 irreducible k-points) on 4 vCPUs (AMD EPYC).", "Together these used 18 vCPU-minutes."]}}